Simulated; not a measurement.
{"formula": "Pd2HfIn", "space_group": "P4/mmm", "property": "Bader charges", "method": {"name": "r²SCAN, with Bader's analysis of the density", "program": "our DFT code", "known_error": "In our tests on over 100 crystals, our DFT code's and VASP's mean charges of an element differed by 0.01 e in the median, and by about 0.3 e at most, in perchlorates, where our DFT code's match a calculation with all the electrons."}, "notes": ["A Bader charge is not an oxidation state: in a salt it's usually smaller, and in an alloy it also counts how the atoms share the space.", "Our own script averages the atoms' charges, and gives any maximum of the density on a bond between two like atoms of a non-metal or metalloid to those atoms.", "Electrons between the atoms, as in an electride, count as an atom's unless the density has a maximum there.", "The values leave out spin–orbit coupling."], "values": {"mean_charges_e": {"Pd": -1.05, "Hf": 1.77, "In": 0.32}, "mean_basin_volumes_Å3": {"Pd": 20.2, "Hf": 13.0, "In": 18.9}}, "structure": {"cell": {"a": 3.369, "c": 6.382}, "sites": [["Pd", "2g", 0, 0, 0.2285], ["Hf", "1c", 0.5, 0.5, 0], ["In", "1d", 0.5, 0.5, 0.5]], "relaxed_in": "r²SCAN", "starting_structure": "a calculated one from the Alexandria database"}, "ground_state": {"method": "r²SCAN", "program": "our DFT code", "energy_above_hull_meV_per_atom": 60, "magnetic_order": "none"}, "notes_on_the_results": {"notes": ["The remaining notes are on the crystal's structure and ground state.", "The crystal lies 60 meV per atom above another structure of this formula, one from the Materials Project in space group Fm-3m."]}, "run_times": {"this_property": ["Our DFT code, r²SCAN single point with Bader charges (4 atoms, 2,744 k-points): 31 s on 4 vCPUs (Intel Xeon)."]}}